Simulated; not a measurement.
{"material": "amorphous Zr₀.₉Mg₀.₁O₁.₉ on GaN", "family": "amorphous insulators on GaN and silicon carbide", "design": {"channel": "GaN", "host": "Zr", "guest": "Mg", "share": 0.1, "nitrogen": 0}, "what": "one periodic stack of amorphous Zr₀.₉Mg₀.₁O₁.₉ and GaN(0001), with two interfaces", "formula": "Ga120Mg4Zr33H18N120O79", "method": "Quenched from the melt with the learned potential PET-MAD, and partly relaxed in r²SCAN with the channel's inner planes held. The barriers use this stack's line-up, HSE06 edges for the channel, and dielectric-dependent PBE0 edges for the vibrating glass. The channel is two mirrored halves, whose backs are capped with hydrogen and face each other across a gap.", "check_against_measurements": {"summary": "Barriers for holes were compared with 18 photoemission values from three groups, mostly of simple oxides on GaN. A change of insulator within one group's values was 0.63 eV off, against 1.03 eV for predicting no change, but among the metal oxides alone it was hardly better than predicting no change. Barriers for electrons failed the same check (1.6 eV off, no better than no change), and oxynitrides, the interface's own dipole and the other properties are unchecked.", "properties": {"barrier for holes": {"bar": "missed, with an error in a change of 0.63 eV, where 0.5 was allowed and predicting no change gives 1.03", "least_change_taken_as_resolved": "0.65 eV"}}, "failed": {"barrier for electrons": "an error in a change of 1.63 eV, against a bar of 0.50 and 1.60 for predicting no change"}}, "known_limit": "Against 12 measured cases on GaN and SiC, ten of this method's conduction edges were within about 0.8 eV, as often high as low. MgO's was about 3 eV too low, and that of an oxide of Al and Ti 1.5 eV too high. So a change in the barrier for electrons between insulators was no better than predicting none.", "caveats": ["By our own rule, a cell is partly crystallised if its cations' strongest Bragg peak is over half a perfect crystal's. Glassy ones have 0.15 to 0.4 of it, and some lie between.", "The hybrid's gaps of these glasses can miss those of real films by about 2 eV either way. Silica's is 9.9 eV against a measured 8.9 (Afanas'ev and Stesmans, 2000), and MgO's barriers on GaN are 2.3 eV for holes and 0.1 for electrons, against a measured 1.2 and 2.8 (Supardan and colleagues, 2019)."], "against_photoemission": "This very pair wasn't compared. In the check's ZrO₂ on GaN, the insulator's conduction edge over the channel's valence edge is 0.32 eV below one group's measured value, and the barrier for holes is 0.75 eV above one group's measured value. This design may miss by another amount.", "quench_ps": 13.8, "partly_crystallised": false, "strongest_bragg_peak_of_the_cations": 0.255, "barriers_ev": {"electrons": 1.207, "holes": 1.16}, "r2scan_gap_at_one_k_point_ev": 2.27, "largest_force_left_ev_angstrom": 0.088, "structure_from_learned_potential": {"lattice_angstrom": [[9.567, 5.524, 0.0], [-9.567, 5.524, 0.0], [0.0, 0.0, 45.097]], "sites_fractional": [["Ga", 0.9995, 0.4995, 0.6227], ["Ga", 0.1702, 0.8378, 0.6223], ["Ga", 0.9994, 0.9994, 0.622], ["Ga", 0.1704, 0.3352, 0.6225], ["Ga", 0.332, 0.6644, 0.6218], ["Ga", 0.3344, 0.1675, 0.6208], ["Ga", 0.5014, 0.5064, 0.62], ["Ga", 0.6678, 0.8353, 0.6223], ["Ga", 0.5008, 0.9985, 0.6227], ["Ga", 0.6653, 0.3358, 0.6221], ["Ga", 0.8371, 0.6668, 0.6218], ["Ga", 0.8389, 0.1698, 0.6236], ["N", 0.165, 0.6677, 0.609], ["N", 0.3372, 0.0019, 0.6075], ["N", 0.1662, 0.166, 0.6084], ["N", 0.3323, 0.5004, 0.6067], ["N", 0.5004, 0.833, 0.6078], ["N", 0.5002, 0.3359, 0.6072], ["N", 0.6728, 0.6718, 0.608], ["N", 0.8342, 0.0022, 0.6081], ["N", 0.6689, 0.168, 0.61], ["N", 0.834, 0.499, 0.6077], ["N", 0.0022, 0.8347, 0.6077], ["N", 0.0026, 0.3353, 0.6081], ["Ga", 0.1662, 0.6667, 0.5651], ["Ga", 0.334, 0.0, 0.5645], ["Ga", 0.1664, 0.1667, 0.5647], ["Ga", 0.3327, 0.4999, 0.5641], ["Ga", 0.5001, 0.8333, 0.5647], ["Ga", 0.5003, 0.3337, 0.5643], ["Ga", 0.6681, 0.668, 0.5645], ["Ga", 0.8334, 0.0004, 0.5648], ["Ga", 0.6673, 0.1668, 0.5655], ["Ga", 0.8337, 0.4999, 0.5646], ["Ga", 0.0005, 0.8337, 0.5646], ["Ga", 0.0003, 0.3336, 0.565], ["N", 0.0, 0.5, 0.5504], ["N", 0.1667, 0.8333, 0.5504], ["N", 0.0, 0.0, 0.5504], ["N", 0.1667, 0.3333, 0.5504], ["N", 0.3333, 0.6667, 0.5504], ["N", 0.3333, 0.1667, 0.5504], ["N", 0.5, 0.5, 0.5504], ["N", 0.6667, 0.8333, 0.5504], ["N", 0.5, 0.0, 0.5504], ["N", 0.6667, 0.3333, 0.5504], ["N", 0.8333, 0.6667, 0.5504], ["N", 0.8333, 0.1667, 0.5504], ["Ga", 0.0, 0.5, 0.507], ["Ga", 0.1667, 0.8333, 0.507], ["Ga", 0.0, 0.0, 0.507], ["Ga", 0.1667, 0.3333, 0.507], ["Ga", 0.3333, 0.6667, 0.507], ["Ga", 0.3333, 0.1667, 0.507], ["Ga", 0.5, 0.5, 0.507], ["Ga", 0.6667, 0.8333, 0.507], ["Ga", 0.5, 0.0, 0.507], ["Ga", 0.6667, 0.3333, 0.507], ["Ga", 0.8333, 0.6667, 0.507], ["Ga", 0.8333, 0.1667, 0.507], ["N", 0.1667, 0.6667, 0.4928], ["N", 0.3333, 1.0, 0.4928], ["N", 0.1667, 0.1667, 0.4928], ["N", 0.3333, 0.5, 0.4928], ["N", 0.5, 0.8333, 0.4928], ["N", 0.5, 0.3333, 0.4928], ["N", 0.6667, 0.6667, 0.4928], ["N", 0.8333, 1.0, 0.4928], ["N", 0.6667, 0.1667, 0.4928], ["N", 0.8333, 0.5, 0.4928], ["N", 0.0, 0.8333, 0.4928], ["N", 1.0, 0.3333, 0.4928], ["Ga", 0.1667, 0.6667, 0.4494], ["Ga", 0.3333, 1.0, 0.4494], ["Ga", 0.1667, 0.1667, 0.4494], ["Ga", 0.3333, 0.5, 0.4494], ["Ga", 0.5, 0.8333, 0.4494], ["Ga", 0.5, 0.3333, 0.4494], ["Ga", 0.6667, 0.6667, 0.4494], ["Ga", 0.8333, 1.0, 0.4494], ["Ga", 0.6667, 0.1667, 0.4494], ["Ga", 0.8333, 0.5, 0.4494], ["Ga", 0.0, 0.8333, 0.4494], ["Ga", 1.0, 0.3333, 0.4494], ["N", 0.0, 0.5, 0.4352], ["N", 0.1667, 0.8333, 0.4352], ["N", 0.0, 0.0, 0.4352], ["N", 0.1667, 0.3333, 0.4352], ["N", 0.3333, 0.6667, 0.4352], ["N", 0.3333, 0.1667, 0.4352], ["N", 0.5, 0.5, 0.4352], ["N", 0.6667, 0.8333, 0.4352], ["N", 0.5, 0.0, 0.4352], ["N", 0.6667, 0.3333, 0.4352], ["N", 0.8333, 0.6667, 0.4352], ["N", 0.8333, 0.1667, 0.4352], ["Ga", 0.0, 0.5, 0.3918], ["Ga", 0.1667, 0.8333, 0.3918], ["Ga", 0.0, 0.0, 0.3918], ["Ga", 0.1667, 0.3333, 0.3918], ["Ga", 0.3333, 0.6667, 0.3918], ["Ga", 0.3333, 0.1667, 0.3918], ["Ga", 0.5, 0.5, 0.3918], ["Ga", 0.6667, 0.8333, 0.3918], ["Ga", 0.5, 0.0, 0.3918], ["Ga", 0.6667, 0.3333, 0.3918], ["Ga", 0.8333, 0.6667, 0.3918], ["Ga", 0.8333, 0.1667, 0.3918], ["N", 0.1667, 0.6667, 0.3776], ["N", 0.3333, 1.0, 0.3776], ["N", 0.1667, 0.1667, 0.3776], ["N", 0.3333, 0.5, 0.3776], ["N", 0.5, 0.8333, 0.3776], ["N", 0.5, 0.3333, 0.3776], ["N", 0.6667, 0.6667, 0.3776], ["N", 0.8333, 1.0, 0.3776], ["N", 0.6667, 0.1667, 0.3776], ["N", 0.8333, 0.5, 0.3776], ["N", 0.0, 0.8333, 0.3776], ["N", 1.0, 0.3333, 0.3776], ["H", 0.3333, 1.0, 0.355], ["H", 0.1667, 0.1667, 0.355], ["H", 0.3333, 0.5, 0.355], ["H", 0.5, 0.8333, 0.355], ["H", 0.6667, 0.6667, 0.355], ["H", 0.6667, 0.1667, 0.355], ["H", 0.8333, 0.5, 0.355], ["H", 0.0, 0.8333, 0.355], ["H", 1.0, 0.3333, 0.355], ["Ga", 0.0047, 0.4969, 0.002], ["Ga", 0.1676, 0.8293, 0.9991], ["Ga", 0.0036, 0.0004, 0.0009], ["Ga", 0.1719, 0.334, 0.9997], ["Ga", 0.337, 0.6653, 0.9997], ["Ga", 0.3337, 0.1614, 0.9982], ["Ga", 0.503, 0.4991, 0.9998], ["Ga", 0.6704, 0.8299, 0.0013], ["Ga", 0.4968, 0.9959, 0.9999], ["Ga", 0.6687, 0.3316, 0.9999], ["Ga", 0.8377, 0.662, 0.0013], ["Ga", 0.8331, 0.162, 0.0024], ["N", 0.1708, 0.6661, 0.0144], ["N", 0.3322, 0.9975, 0.0142], ["N", 0.1718, 0.1666, 0.014], ["N", 0.3375, 0.4989, 0.0147], ["N", 0.5042, 0.8337, 0.0138], ["N", 0.5001, 0.3295, 0.0127], ["N", 0.6693, 0.6624, 0.0147], ["N", 0.8356, 0.9967, 0.0155], ["N", 0.6651, 0.1644, 0.0143], ["N", 0.8343, 0.4945, 0.0152], ["N", 0.0021, 0.8319, 0.0138], ["N", 0.0028, 0.3277, 0.0145], ["Ga", 0.1679, 0.6674, 0.0575], ["Ga", 0.3331, 0.0, 0.0573], ["Ga", 0.168, 0.1672, 0.0573], ["Ga", 0.334, 0.5, 0.0575], ["Ga", 0.5006, 0.8336, 0.0573], ["Ga", 0.4996, 0.3325, 0.0569], ["Ga", 0.6667, 0.6657, 0.0578], ["Ga", 0.8338, 0.9993, 0.0582], ["Ga", 0.666, 0.1665, 0.0576], ["Ga", 0.8331, 0.499, 0.058], ["Ga", 0.0007, 0.8334, 0.0574], ["Ga", 0.0009, 0.3325, 0.0578], ["N", 0.0, 0.5, 0.0718], ["N", 0.1667, 0.8333, 0.0718], ["N", 0.0, 0.0, 0.0718], ["N", 0.1667, 0.3333, 0.0718], ["N", 0.3333, 0.6667, 0.0718], ["N", 0.3333, 0.1667, 0.0718], ["N", 0.5, 0.5, 0.0718], ["N", 0.6667, 0.8333, 0.0718], ["N", 0.5, 0.0, 0.0718], ["N", 0.6667, 0.3333, 0.0718], ["N", 0.8333, 0.6667, 0.0718], ["N", 0.8333, 0.1667, 0.0718], ["Ga", 0.0, 0.5, 0.1152], ["Ga", 0.1667, 0.8333, 0.1152], ["Ga", 0.0, 0.0, 0.1152], ["Ga", 0.1667, 0.3333, 0.1152], ["Ga", 0.3333, 0.6667, 0.1152], ["Ga", 0.3333, 0.1667, 0.1152], ["Ga", 0.5, 0.5, 0.1152], ["Ga", 0.6667, 0.8333, 0.1152], ["Ga", 0.5, 0.0, 0.1152], ["Ga", 0.6667, 0.3333, 0.1152], ["Ga", 0.8333, 0.6667, 0.1152], ["Ga", 0.8333, 0.1667, 0.1152], ["N", 0.1667, 0.6667, 0.1294], ["N", 0.3333, 1.0, 0.1294], ["N", 0.1667, 0.1667, 0.1294], ["N", 0.3333, 0.5, 0.1294], ["N", 0.5, 0.8333, 0.1294], ["N", 0.5, 0.3333, 0.1294], ["N", 0.6667, 0.6667, 0.1294], ["N", 0.8333, 1.0, 0.1294], ["N", 0.6667, 0.1667, 0.1294], ["N", 0.8333, 0.5, 0.1294], ["N", 0.0, 0.8333, 0.1294], ["N", 1.0, 0.3333, 0.1294], ["Ga", 0.1667, 0.6667, 0.1728], ["Ga", 0.3333, 1.0, 0.1728], ["Ga", 0.1667, 0.1667, 0.1728], ["Ga", 0.3333, 0.5, 0.1728], ["Ga", 0.5, 0.8333, 0.1728], ["Ga", 0.5, 0.3333, 0.1728], ["Ga", 0.6667, 0.6667, 0.1728], ["Ga", 0.8333, 1.0, 0.1728], ["Ga", 0.6667, 0.1667, 0.1728], ["Ga", 0.8333, 0.5, 0.1728], ["Ga", 0.0, 0.8333, 0.1728], ["Ga", 1.0, 0.3333, 0.1728], ["N", 0.0, 0.5, 0.187], ["N", 0.1667, 0.8333, 0.187], ["N", 0.0, 0.0, 0.187], ["N", 0.1667, 0.3333, 0.187], ["N", 0.3333, 0.6667, 0.187], ["N", 0.3333, 0.1667, 0.187], ["N", 0.5, 0.5, 0.187], ["N", 0.6667, 0.8333, 0.187], ["N", 0.5, 0.0, 0.187], ["N", 0.6667, 0.3333, 0.187], ["N", 0.8333, 0.6667, 0.187], ["N", 0.8333, 0.1667, 0.187], ["Ga", 0.0, 0.5, 0.2304], ["Ga", 0.1667, 0.8333, 0.2304], ["Ga", 0.0, 0.0, 0.2304], ["Ga", 0.1667, 0.3333, 0.2304], ["Ga", 0.3333, 0.6667, 0.2304], ["Ga", 0.3333, 0.1667, 0.2304], ["Ga", 0.5, 0.5, 0.2304], ["Ga", 0.6667, 0.8333, 0.2304], ["Ga", 0.5, 0.0, 0.2304], ["Ga", 0.6667, 0.3333, 0.2304], ["Ga", 0.8333, 0.6667, 0.2304], ["Ga", 0.8333, 0.1667, 0.2304], ["N", 0.1667, 0.6667, 0.2446], ["N", 0.3333, 1.0, 0.2446], ["N", 0.1667, 0.1667, 0.2446], ["N", 0.3333, 0.5, 0.2446], ["N", 0.5, 0.8333, 0.2446], ["N", 0.5, 0.3333, 0.2446], ["N", 0.6667, 0.6667, 0.2446], ["N", 0.8333, 1.0, 0.2446], ["N", 0.6667, 0.1667, 0.2446], ["N", 0.8333, 0.5, 0.2446], ["N", 0.0, 0.8333, 0.2446], ["N", 1.0, 0.3333, 0.2446], ["H", 0.3333, 1.0, 0.2672], ["H", 0.1667, 0.1667, 0.2672], ["H", 0.3333, 0.5, 0.2672], ["H", 0.5, 0.8333, 0.2672], ["H", 0.6667, 0.6667, 0.2672], ["H", 0.6667, 0.1667, 0.2672], ["H", 0.8333, 0.5, 0.2672], ["H", 0.0, 0.8333, 0.2672], ["H", 1.0, 0.3333, 0.2672], ["O", 0.5943, 0.25, 0.8156], ["Zr", 0.478, 0.3651, 0.6838], ["Zr", 0.0678, 0.4739, 0.8087], ["Zr", 0.0402, 0.7677, 0.8091], ["Zr", 0.0401, 0.3553, 0.6889], ["O", 0.3325, 0.8469, 0.7144], ["O", 0.6619, 0.9652, 0.7149], ["O", 0.7115, 0.4694, 0.7668], ["O", 0.6851, 0.0084, 0.9086], ["O", 0.8227, 0.683, 0.7993], ["O", 0.1695, 0.3394, 0.6632], ["Zr", 0.805, 0.8735, 0.8055], ["O", 0.0204, 0.7818, 0.8579], ["O", 0.2909, 0.5742, 0.781], ["Zr", 0.5902, 0.8786, 0.7549], ["Mg", 0.5084, 0.337, 0.9333], ["Zr", 0.6816, 0.1208, 0.8112], ["O", 0.7746, 0.8267, 0.8509], ["O", 0.8822, 0.0821, 0.7988], ["Zr", 0.0949, 0.1676, 0.8159], ["O", 0.1555, 0.1787, 0.7694], ["O", 0.5261, 0.5049, 0.9579], ["O", 0.7091, 0.7883, 0.7644], ["O", 0.9328, 0.5547, 0.8291], ["O", 0.216, 0.6689, 0.8339], ["Zr", 0.0062, 0.8332, 0.6886], ["O", 0.866, 0.3664, 0.7191], ["O", 0.48, 0.0057, 0.9588], ["O", 0.6672, 0.324, 0.957], ["O", 0.4042, 0.8334, 0.775], ["O", 0.0007, 0.8442, 0.7659], ["Zr", 0.5143, 0.3339, 0.7491], ["O", 0.4852, 0.2003, 0.7124], ["Zr", 0.9147, 0.2359, 0.8782], ["O", 0.0023, 0.122, 0.8582], ["O", 0.3651, 0.3559, 0.7224], ["O", 0.1769, 0.9811, 0.716], ["O", 0.825, 0.3038, 0.9109], ["O", 0.8578, 0.8483, 0.7143], ["O", 0.2861, 0.1991, 0.8268], ["Zr", 0.8727, 0.4879, 0.934], ["O", 0.2064, 0.346, 0.9591], ["Zr", 0.355, 0.0229, 0.6903], ["Zr", 0.596, 0.6595, 0.8624], ["Zr", 0.194, 0.0244, 0.7599], ["O", 0.401, 0.148, 0.7688], ["O", 0.0082, 0.9458, 0.8217], ["O", 0.7078, 0.8213, 0.9609], ["Zr", 0.4124, 0.7463, 0.8159], ["O", 0.1812, 0.4928, 0.7232], ["O", 0.8388, 0.6347, 0.9606], ["O", 0.9941, 0.1637, 0.9128], ["Zr", 0.301, 0.9644, 0.9287], ["O", 0.6762, 0.0971, 0.7654], ["O", 0.654, 0.4878, 0.7137], ["Zr", 0.7043, 0.6624, 0.9339], ["O", 0.9448, 0.6627, 0.718], ["O", 0.8714, 0.6624, 0.6625], ["O", 0.5403, 0.6331, 0.9059], ["O", 0.4715, 0.9868, 0.8325], ["Zr", 0.9894, 0.9338, 0.8721], ["O", 0.6709, 0.5259, 0.8478], ["Mg", 0.8549, 0.5881, 0.8701], ["Zr", 0.3522, 0.5204, 0.9318], ["O", 0.0113, 0.0339, 0.9604], ["O", 0.0535, 0.3526, 0.771], ["O", 0.8462, 0.3267, 0.799], ["O", 0.3377, 0.6687, 0.662], ["O", 0.237, 0.5355, 0.8999], ["O", 0.1786, 0.8751, 0.6628], ["O", 0.7923, 0.1199, 0.9624], ["Zr", 0.8312, 0.9999, 0.6902], ["O", 0.4817, 0.9789, 0.6643], ["O", 0.9572, 0.179, 0.7193], ["O", 0.3536, 0.1769, 0.6618], ["O", 0.314, 0.8423, 0.8945], ["O", 0.0894, 0.6393, 0.7789], ["O", 0.8455, 0.841, 0.908], ["Zr", 0.2512, 0.6834, 0.7467], ["O", 0.4529, 0.7108, 0.7294], ["O", 0.6234, 0.8935, 0.8055], ["O", 0.3486, 0.3372, 0.9126], ["O", 0.9715, 0.971, 0.6631], ["Zr", 0.8373, 0.995, 0.9356], ["O", 0.4275, 0.4163, 0.7772], ["Zr", 0.8194, 0.4876, 0.6906], ["O", 0.1806, 0.8411, 0.9587], ["Zr", 0.4754, 0.8053, 0.6877], ["O", 0.9776, 0.4732, 0.6645], ["O", 0.8702, 0.1731, 0.6645], ["O", 0.5013, 0.5184, 0.6601], ["Zr", 0.2536, 0.3945, 0.7552], ["O", 0.9993, 0.4841, 0.9623], ["Zr", 0.5243, 0.9707, 0.8748], ["Zr", 0.8176, 0.6898, 0.7488], ["O", 0.4973, 0.7875, 0.8615], ["O", 0.7318, 0.1249, 0.8553], ["Zr", 0.7401, 0.4561, 0.8107], ["O", 0.223, 0.9311, 0.7975], ["O", 0.3323, 0.155, 0.9554], ["O", 0.1811, 0.3744, 0.8203], ["O", 0.1575, 0.0125, 0.9046], ["Mg", 0.3886, 0.104, 0.8134], ["Zr", 0.1771, 0.1827, 0.9306], ["Zr", 0.6547, 0.1459, 0.9352], ["O", 0.995, 0.599, 0.8998], ["Mg", 0.3752, 0.4012, 0.8188], ["O", 0.6581, 0.3628, 0.6628], ["Zr", 0.1688, 0.6381, 0.8786], ["Zr", 0.8701, 0.2459, 0.7511], ["O", 0.6633, 0.8574, 0.6635], ["O", 0.718, 0.5164, 0.9092], ["O", 0.4719, 0.5992, 0.8272], ["O", 0.022, 0.4139, 0.858], ["O", 0.5004, 0.1123, 0.9051], ["O", 0.3612, 0.6547, 0.9605]]}, "structure_after_r2scan": {"lattice_angstrom": [[9.567, 5.524, 0.0], [-9.567, 5.524, 0.0], [0.0, 0.0, 45.097]], "sites_fractional": [["Ga", 0.9969, 0.4997, 0.6228], ["Ga", 0.1677, 0.8384, 0.6225], ["Ga", 0.9966, 0.9996, 0.6221], ["Ga", 0.168, 0.3358, 0.6225], ["Ga", 0.33, 0.6648, 0.6218], ["Ga", 0.3324, 0.1679, 0.6207], ["Ga", 0.4993, 0.5062, 0.62], ["Ga", 0.6653, 0.8358, 0.6224], ["Ga", 0.4983, 0.9985, 0.6229], ["Ga", 0.6627, 0.3363, 0.6222], ["Ga", 0.8354, 0.6673, 0.6218], ["Ga", 0.8367, 0.1703, 0.6235], ["N", 0.1628, 0.6683, 0.609], ["N", 0.3351, 0.0021, 0.6076], ["N", 0.1639, 0.1663, 0.6085], ["N", 0.3304, 0.5008, 0.6067], ["N", 0.4983, 0.8335, 0.6077], ["N", 0.4981, 0.3361, 0.607], ["N", 0.6709, 0.6722, 0.6082], ["N", 0.8319, 0.0025, 0.608], ["N", 0.6665, 0.1683, 0.6101], ["N", 0.8318, 0.4994, 0.6077], ["N", 0.0002, 0.8354, 0.6077], ["N", 0.0005, 0.3359, 0.6081], ["Ga", 0.1658, 0.6668, 0.5652], ["Ga", 0.3338, 0.0, 0.5646], ["Ga", 0.166, 0.1667, 0.5649], ["Ga", 0.3324, 0.4999, 0.5642], ["Ga", 0.4999, 0.8335, 0.5647], ["Ga", 0.5, 0.3337, 0.5642], ["Ga", 0.6679, 0.6681, 0.5647], ["Ga", 0.8331, 0.0005, 0.5649], ["Ga", 0.6668, 0.1667, 0.5656], ["Ga", 0.8334, 0.4999, 0.5647], ["Ga", 0.0002, 0.8337, 0.5647], ["Ga", 0.0001, 0.3337, 0.565], ["N", 0.0, 0.5, 0.5504], ["N", 0.1667, 0.8333, 0.5504], ["N", 0.0, 0.0, 0.5504], ["N", 0.1667, 0.3333, 0.5504], ["N", 0.3333, 0.6667, 0.5504], ["N", 0.3333, 0.1667, 0.5504], ["N", 0.5, 0.5, 0.5504], ["N", 0.6667, 0.8333, 0.5504], ["N", 0.5, 0.0, 0.5504], ["N", 0.6667, 0.3333, 0.5504], ["N", 0.8333, 0.6667, 0.5504], ["N", 0.8333, 0.1667, 0.5504], ["Ga", 0.0, 0.5, 0.507], ["Ga", 0.1667, 0.8333, 0.507], ["Ga", 0.0, 0.0, 0.507], ["Ga", 0.1667, 0.3333, 0.507], ["Ga", 0.3333, 0.6667, 0.507], ["Ga", 0.3333, 0.1667, 0.507], ["Ga", 0.5, 0.5, 0.507], ["Ga", 0.6667, 0.8333, 0.507], ["Ga", 0.5, 0.0, 0.507], ["Ga", 0.6667, 0.3333, 0.507], ["Ga", 0.8333, 0.6667, 0.507], ["Ga", 0.8333, 0.1667, 0.507], ["N", 0.1667, 0.6667, 0.4928], ["N", 0.3333, 1.0, 0.4928], ["N", 0.1667, 0.1667, 0.4928], ["N", 0.3333, 0.5, 0.4928], ["N", 0.5, 0.8333, 0.4928], ["N", 0.5, 0.3333, 0.4928], ["N", 0.6667, 0.6667, 0.4928], ["N", 0.8333, 1.0, 0.4928], ["N", 0.6667, 0.1667, 0.4928], ["N", 0.8333, 0.5, 0.4928], ["N", 0.0, 0.8333, 0.4928], ["N", 1.0, 0.3333, 0.4928], ["Ga", 0.1667, 0.6667, 0.4494], ["Ga", 0.3333, 1.0, 0.4494], ["Ga", 0.1667, 0.1667, 0.4494], ["Ga", 0.3333, 0.5, 0.4494], ["Ga", 0.5, 0.8333, 0.4494], ["Ga", 0.5, 0.3333, 0.4494], ["Ga", 0.6667, 0.6667, 0.4494], ["Ga", 0.8333, 1.0, 0.4494], ["Ga", 0.6667, 0.1667, 0.4494], ["Ga", 0.8333, 0.5, 0.4494], ["Ga", 0.0, 0.8333, 0.4494], ["Ga", 1.0, 0.3333, 0.4494], ["N", 0.0, 0.5, 0.4352], ["N", 0.1667, 0.8333, 0.4352], ["N", 0.0, 0.0, 0.4352], ["N", 0.1667, 0.3333, 0.4352], ["N", 0.3333, 0.6667, 0.4352], ["N", 0.3333, 0.1667, 0.4352], ["N", 0.5, 0.5, 0.4352], ["N", 0.6667, 0.8333, 0.4352], ["N", 0.5, 0.0, 0.4352], ["N", 0.6667, 0.3333, 0.4352], ["N", 0.8333, 0.6667, 0.4352], ["N", 0.8333, 0.1667, 0.4352], ["Ga", 0.0, 0.5, 0.3918], ["Ga", 0.1667, 0.8333, 0.3918], ["Ga", 0.0, 0.0, 0.3918], ["Ga", 0.1667, 0.3333, 0.3918], ["Ga", 0.3333, 0.6667, 0.3918], ["Ga", 0.3333, 0.1667, 0.3918], ["Ga", 0.5, 0.5, 0.3918], ["Ga", 0.6667, 0.8333, 0.3918], ["Ga", 0.5, 0.0, 0.3918], ["Ga", 0.6667, 0.3333, 0.3918], ["Ga", 0.8333, 0.6667, 0.3918], ["Ga", 0.8333, 0.1667, 0.3918], ["N", 0.1667, 0.6667, 0.3776], ["N", 0.3333, 1.0, 0.3776], ["N", 0.1667, 0.1667, 0.3776], ["N", 0.3333, 0.5, 0.3776], ["N", 0.5, 0.8333, 0.3776], ["N", 0.5, 0.3333, 0.3776], ["N", 0.6667, 0.6667, 0.3776], ["N", 0.8333, 1.0, 0.3776], ["N", 0.6667, 0.1667, 0.3776], ["N", 0.8333, 0.5, 0.3776], ["N", 0.0, 0.8333, 0.3776], ["N", 1.0, 0.3333, 0.3776], ["H", 0.3333, 1.0, 0.355], ["H", 0.1667, 0.1667, 0.355], ["H", 0.3333, 0.5, 0.355], ["H", 0.5, 0.8333, 0.355], ["H", 0.6667, 0.6667, 0.355], ["H", 0.6667, 0.1667, 0.355], ["H", 0.8333, 0.5, 0.355], ["H", 0.0, 0.8333, 0.355], ["H", 1.0, 0.3333, 0.355], ["Ga", 0.004, 0.4974, 0.0014], ["Ga", 0.1668, 0.8299, 0.9989], ["Ga", 0.0024, 0.0013, 0.0007], ["Ga", 0.1712, 0.3347, 0.9996], ["Ga", 0.3366, 0.6662, 0.9994], ["Ga", 0.3322, 0.1614, 0.9983], ["Ga", 0.5022, 0.4999, 0.9997], ["Ga", 0.6697, 0.8305, 0.0012], ["Ga", 0.4956, 0.9965, 0.9997], ["Ga", 0.6678, 0.3327, 0.9998], ["Ga", 0.837, 0.6629, 0.0011], ["Ga", 0.8315, 0.1626, 0.0023], ["N", 0.1703, 0.6666, 0.0141], ["N", 0.3312, 0.9978, 0.0142], ["N", 0.1708, 0.1673, 0.0139], ["N", 0.3371, 0.4999, 0.0145], ["N", 0.5037, 0.8344, 0.0136], ["N", 0.4992, 0.3302, 0.0127], ["N", 0.6689, 0.6632, 0.0146], ["N", 0.8348, 0.9976, 0.0153], ["N", 0.6638, 0.1651, 0.0142], ["N", 0.8341, 0.4954, 0.0149], ["N", 0.0015, 0.8329, 0.0136], ["N", 0.0018, 0.3283, 0.0143], ["Ga", 0.1677, 0.6674, 0.0573], ["Ga", 0.3328, 1.0, 0.0572], ["Ga", 0.1678, 0.1672, 0.0572], ["Ga", 0.3339, 0.5001, 0.0574], ["Ga", 0.5003, 0.8337, 0.0572], ["Ga", 0.4995, 0.3326, 0.0568], ["Ga", 0.6667, 0.6659, 0.0577], ["Ga", 0.8337, 0.9995, 0.0581], ["Ga", 0.6656, 0.1665, 0.0575], ["Ga", 0.8331, 0.4991, 0.0579], ["Ga", 0.0006, 0.8335, 0.0572], ["Ga", 0.0008, 0.3327, 0.0577], ["N", 0.0, 0.5, 0.0718], ["N", 0.1667, 0.8333, 0.0718], ["N", 0.0, 0.0, 0.0718], ["N", 0.1667, 0.3333, 0.0718], ["N", 0.3333, 0.6667, 0.0718], ["N", 0.3333, 0.1667, 0.0718], ["N", 0.5, 0.5, 0.0718], ["N", 0.6667, 0.8333, 0.0718], ["N", 0.5, 0.0, 0.0718], ["N", 0.6667, 0.3333, 0.0718], ["N", 0.8333, 0.6667, 0.0718], ["N", 0.8333, 0.1667, 0.0718], ["Ga", 0.0, 0.5, 0.1152], ["Ga", 0.1667, 0.8333, 0.1152], ["Ga", 0.0, 0.0, 0.1152], ["Ga", 0.1667, 0.3333, 0.1152], ["Ga", 0.3333, 0.6667, 0.1152], ["Ga", 0.3333, 0.1667, 0.1152], ["Ga", 0.5, 0.5, 0.1152], ["Ga", 0.6667, 0.8333, 0.1152], ["Ga", 0.5, 0.0, 0.1152], ["Ga", 0.6667, 0.3333, 0.1152], ["Ga", 0.8333, 0.6667, 0.1152], ["Ga", 0.8333, 0.1667, 0.1152], ["N", 0.1667, 0.6667, 0.1294], ["N", 0.3333, 1.0, 0.1294], ["N", 0.1667, 0.1667, 0.1294], ["N", 0.3333, 0.5, 0.1294], ["N", 0.5, 0.8333, 0.1294], ["N", 0.5, 0.3333, 0.1294], ["N", 0.6667, 0.6667, 0.1294], ["N", 0.8333, 1.0, 0.1294], ["N", 0.6667, 0.1667, 0.1294], ["N", 0.8333, 0.5, 0.1294], ["N", 0.0, 0.8333, 0.1294], ["N", 1.0, 0.3333, 0.1294], ["Ga", 0.1667, 0.6667, 0.1728], ["Ga", 0.3333, 1.0, 0.1728], ["Ga", 0.1667, 0.1667, 0.1728], ["Ga", 0.3333, 0.5, 0.1728], ["Ga", 0.5, 0.8333, 0.1728], ["Ga", 0.5, 0.3333, 0.1728], ["Ga", 0.6667, 0.6667, 0.1728], ["Ga", 0.8333, 1.0, 0.1728], ["Ga", 0.6667, 0.1667, 0.1728], ["Ga", 0.8333, 0.5, 0.1728], ["Ga", 0.0, 0.8333, 0.1728], ["Ga", 1.0, 0.3333, 0.1728], ["N", 0.0, 0.5, 0.187], ["N", 0.1667, 0.8333, 0.187], ["N", 0.0, 0.0, 0.187], ["N", 0.1667, 0.3333, 0.187], ["N", 0.3333, 0.6667, 0.187], ["N", 0.3333, 0.1667, 0.187], ["N", 0.5, 0.5, 0.187], ["N", 0.6667, 0.8333, 0.187], ["N", 0.5, 0.0, 0.187], ["N", 0.6667, 0.3333, 0.187], ["N", 0.8333, 0.6667, 0.187], ["N", 0.8333, 0.1667, 0.187], ["Ga", 0.0, 0.5, 0.2304], ["Ga", 0.1667, 0.8333, 0.2304], ["Ga", 0.0, 0.0, 0.2304], ["Ga", 0.1667, 0.3333, 0.2304], ["Ga", 0.3333, 0.6667, 0.2304], ["Ga", 0.3333, 0.1667, 0.2304], ["Ga", 0.5, 0.5, 0.2304], ["Ga", 0.6667, 0.8333, 0.2304], ["Ga", 0.5, 0.0, 0.2304], ["Ga", 0.6667, 0.3333, 0.2304], ["Ga", 0.8333, 0.6667, 0.2304], ["Ga", 0.8333, 0.1667, 0.2304], ["N", 0.1667, 0.6667, 0.2446], ["N", 0.3333, 1.0, 0.2446], ["N", 0.1667, 0.1667, 0.2446], ["N", 0.3333, 0.5, 0.2446], ["N", 0.5, 0.8333, 0.2446], ["N", 0.5, 0.3333, 0.2446], ["N", 0.6667, 0.6667, 0.2446], ["N", 0.8333, 1.0, 0.2446], ["N", 0.6667, 0.1667, 0.2446], ["N", 0.8333, 0.5, 0.2446], ["N", 0.0, 0.8333, 0.2446], ["N", 1.0, 0.3333, 0.2446], ["H", 0.3333, 1.0, 0.2672], ["H", 0.1667, 0.1667, 0.2672], ["H", 0.3333, 0.5, 0.2672], ["H", 0.5, 0.8333, 0.2672], ["H", 0.6667, 0.6667, 0.2672], ["H", 0.6667, 0.1667, 0.2672], ["H", 0.8333, 0.5, 0.2672], ["H", 0.0, 0.8333, 0.2672], ["H", 1.0, 0.3333, 0.2672], ["O", 0.5884, 0.2548, 0.8152], ["Zr", 0.4697, 0.3651, 0.6842], ["Zr", 0.0604, 0.4778, 0.8086], ["Zr", 0.0341, 0.772, 0.8094], ["Zr", 0.0354, 0.3578, 0.689], ["O", 0.3251, 0.8465, 0.7142], ["O", 0.654, 0.9654, 0.7146], ["O", 0.704, 0.4753, 0.7668], ["O", 0.6809, 0.0114, 0.9086], ["O", 0.8167, 0.6883, 0.7994], ["O", 0.1637, 0.3411, 0.663], ["Zr", 0.7995, 0.8792, 0.8054], ["O", 0.0132, 0.7851, 0.8581], ["O", 0.286, 0.5799, 0.7811], ["Zr", 0.5835, 0.8824, 0.7551], ["Mg", 0.4978, 0.3331, 0.9347], ["Zr", 0.6762, 0.1261, 0.8113], ["O", 0.7687, 0.8325, 0.8507], ["O", 0.8774, 0.0876, 0.7989], ["Zr", 0.09, 0.172, 0.8163], ["O", 0.1483, 0.1817, 0.7695], ["O", 0.523, 0.5059, 0.9578], ["O", 0.7063, 0.7964, 0.7641], ["O", 0.9262, 0.5583, 0.8288], ["O", 0.2103, 0.6728, 0.8338], ["Zr", 0.0006, 0.8354, 0.6888], ["O", 0.8599, 0.3683, 0.7188], ["O", 0.476, 0.007, 0.9588], ["O", 0.6635, 0.3265, 0.9568], ["O", 0.3972, 0.8373, 0.7748], ["O", 0.9944, 0.8501, 0.7663], ["Zr", 0.5075, 0.3372, 0.7494], ["O", 0.4756, 0.2007, 0.7126], ["Zr", 0.9101, 0.2395, 0.8783], ["O", 0.9977, 0.127, 0.8585], ["O", 0.3583, 0.3592, 0.7228], ["O", 0.1707, 0.982, 0.7161], ["O", 0.8178, 0.3064, 0.9106], ["O", 0.8522, 0.8515, 0.7141], ["O", 0.2803, 0.2028, 0.827], ["Zr", 0.8707, 0.4914, 0.9337], ["O", 0.2038, 0.3483, 0.9591], ["Zr", 0.3485, 0.0233, 0.6905], ["Zr", 0.5913, 0.6642, 0.8623], ["Zr", 0.1886, 0.0282, 0.76], ["O", 0.3944, 0.1514, 0.769], ["O", 0.0023, 0.9503, 0.822], ["O", 0.7051, 0.8228, 0.9609], ["Zr", 0.4051, 0.7484, 0.8156], ["O", 0.1751, 0.4947, 0.7232], ["O", 0.8354, 0.6355, 0.9605], ["O", 0.989, 0.1663, 0.9131], ["Zr", 0.2947, 0.9649, 0.9285], ["O", 0.6702, 0.1001, 0.7654], ["O", 0.6452, 0.4862, 0.7133], ["Zr", 0.7012, 0.6639, 0.9338], ["O", 0.9364, 0.6647, 0.7182], ["O", 0.8673, 0.664, 0.6624], ["O", 0.5365, 0.6337, 0.9059], ["O", 0.4674, 0.9913, 0.8325], ["Zr", 0.982, 0.9365, 0.8719], ["O", 0.6659, 0.5311, 0.8476], ["Mg", 0.8515, 0.5907, 0.87], ["Zr", 0.3492, 0.5218, 0.9316], ["O", 0.0073, 0.0356, 0.9603], ["O", 0.0475, 0.3585, 0.7708], ["O", 0.8387, 0.3305, 0.7984], ["O", 0.3325, 0.6689, 0.6619], ["O", 0.2348, 0.5347, 0.8994], ["O", 0.1723, 0.877, 0.6627], ["O", 0.7871, 0.122, 0.9623], ["Zr", 0.8247, 0.0018, 0.6903], ["O", 0.4745, 0.9781, 0.6643], ["O", 0.9496, 0.1814, 0.7193], ["O", 0.3493, 0.1776, 0.6617], ["O", 0.3087, 0.8444, 0.8945], ["O", 0.0827, 0.6433, 0.7788], ["O", 0.8393, 0.8443, 0.908], ["Zr", 0.2441, 0.6859, 0.7466], ["O", 0.4464, 0.7131, 0.7296], ["O", 0.6169, 0.8963, 0.8052], ["O", 0.3433, 0.3372, 0.9127], ["O", 0.9651, 0.9718, 0.663], ["Zr", 0.8318, 0.9969, 0.9357], ["O", 0.4209, 0.419, 0.7776], ["Zr", 0.8126, 0.4886, 0.6907], ["O", 0.175, 0.8406, 0.9584], ["Zr", 0.47, 0.8048, 0.6878], ["O", 0.9719, 0.4737, 0.6644], ["O", 0.8655, 0.1743, 0.6643], ["O", 0.4941, 0.5167, 0.6599], ["Zr", 0.2474, 0.3976, 0.7559], ["O", 0.9964, 0.4842, 0.9617], ["Zr", 0.5205, 0.9742, 0.8746], ["Zr", 0.813, 0.6951, 0.7492], ["O", 0.4889, 0.7889, 0.8615], ["O", 0.7275, 0.1285, 0.8552], ["Zr", 0.7333, 0.4612, 0.8107], ["O", 0.2165, 0.9348, 0.7977], ["O", 0.328, 0.1561, 0.9555], ["O", 0.1767, 0.3787, 0.8194], ["O", 0.1533, 0.015, 0.9048], ["Mg", 0.3825, 0.1075, 0.8137], ["Zr", 0.171, 0.1837, 0.9307], ["Zr", 0.6493, 0.1481, 0.9353], ["O", 0.9939, 0.5994, 0.8994], ["Mg", 0.3708, 0.4052, 0.8194], ["O", 0.6527, 0.3646, 0.6627], ["Zr", 0.1684, 0.6409, 0.8787], ["Zr", 0.8642, 0.2494, 0.7513], ["O", 0.6574, 0.8584, 0.6633], ["O", 0.7222, 0.5259, 0.9083], ["O", 0.4678, 0.6039, 0.827], ["O", 0.0154, 0.4149, 0.8573], ["O", 0.4949, 0.113, 0.9052], ["O", 0.3591, 0.658, 0.9599]]}, "definitions": "The barrier for holes is the channel's valence edge less the insulator's, and that for electrons is the insulator's conduction edge less the channel's. By our own rule, the glass's valence edge passes over one filled level for every 20 anions, which in oxides usually puts it 0.2 to 0.7 eV under the highest, and with nitrogen can put it further. Its conduction edge passes over up to as many empty levels that are spread over fewer than ten atoms.", "run_times": ["r²SCAN and HSE06 on the channel's crystal (4 atoms): 11 s on 16 vCPUs (Intel Xeon).", "melt, quench and vibrations of the glass with PET-MAD, 6 runs (104 atoms): 2,527 to 2,628 s each on 4 vCPUs (AMD EPYC).", "r²SCAN relaxation of the glass in the DFT code, 6 runs (104 atoms): 164 to 568 s each on 16 vCPUs (AMD EPYC).", "levels of the glass in the DFT code, once with HSE06 and twice with dielectric-dependent PBE0, 6 runs (104 atoms): 197 to 679 s each on 16 vCPUs (AMD EPYC, Intel Xeon).", "melt and quench of the insulator on the channel with PET-MAD, 10 runs (284 atoms): 580 to 3,036 s each on 16 vCPUs (AMD EPYC, Intel Xeon).", "r²SCAN relaxation of the stack in the DFT code, 10 runs (374 atoms): 377 to 968 s each on 16 vCPUs (Intel Xeon)."]}